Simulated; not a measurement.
{"formula": "BaAu3Sb", "space_group": "Cmcm", "property": "relaxed structure and formation energy", "method": {"name": "r²SCAN+rVV10", "program": "dft", "known_error": "On compounds with a large volume per atom in our tests, it missed measured formation enthalpies by 0.06 eV per atom and volumes by 1.7% on average. Its competing phases and elements may have used any of our builds. Put on one zero, their energies agreed within 0.13 meV per atom in nine of ten, but about one magnetic run in fifty ended in another state."}, "notes": ["A learned potential took the relaxation's first steps, and DFT finished it. No distortion of lower symmetry was looked for, except any that an order of spins or orbitals brings, so the crystal may be unstable against one.", "The values with spin–orbit coupling rest on a further run, with no atom moved. All the others leave it out.", "The hull is built from a list of measured and predicted phases of these elements, in the same method. Most of those were relaxed by a learned potential and then loosely by DFT, which in a few left the potential's cell as it was.", "In our tests the cohesive energies of 22 transition metals missed by 0.4 eV per atom on average, and a compound carries its elements' errors in proportion.", "The states at the Fermi level are averaged over about 0.1 eV.", "A label such as Au1 counts that element's sites, in the structure's order.", "The formation energy is relative to bcc Ba, fcc Au and rhombohedral Sb.", "Our list of phases has no other structure of this formula, so none was compared."], "structure": {"cell": {"a": 6.661, "b": 10.768, "c": 6.988}, "sites": [["Ba", "4c", 0, 0.2467, 0.25], ["Au", "4c", 0, 0.6566, 0.25], ["Au", "8e", 0.2912, 0, 0], ["Sb", "4c", 0, 0.9005, 0.25]], "relaxed_in": "r²SCAN+rVV10", "before_relaxation": {"source": "a calculated one from the Alexandria database", "space_group": "Cmcm", "cell": {"a": 6.757, "b": 10.869, "c": 7.177}, "sites": [["Ba", "4c", 0, 0.2489, 0.25], ["Au", "4c", 0, 0.6557, 0.25], ["Au", "8e", 0.2885, 0, 0], ["Sb", "4c", 0, 0.9014, 0.25]]}}, "values": {"formation_energy_eV_per_atom": -0.594, "energy_above_hull_meV_per_atom": 43, "cohesive_energy_eV_per_atom": 3.89, "band_gap_eV": 0.0, "states_at_fermi_level_per_eV_per_atom": 0.29, "unenhanced_sommerfeld_coefficient_mJ_per_K2_per_mol_of_atoms": 0.69, "density_g_per_cm3": 11.26, "volume_Å3_per_atom": 25.06, "magnetic_order": "none", "formation_energy_with_spin_orbit_eV_per_atom": -0.589, "band_gap_with_spin_orbit_eV": 0.0, "states_at_fermi_level_with_spin_orbit_per_eV_per_atom": 0.3, "dimensions_of_bonding": 3, "is_polar": false, "nearest_neighbours_Å": {"Au–Sb": 2.63, "Au–Au": 2.78, "Ba–Au": 3.47}, "neighbours": {"Ba": "12 Au at 3.47 to 3.72 Å and 5 Sb (2 at 3.72, 1 at 3.73 and 2 at 3.84 Å)", "Au1": "1 Sb at 2.63 Å, 4 Au at 2.80 Å and 4 Ba (2 at 3.47 and 2 at 3.65 Å)", "Au2": "3 Au (1 at 2.78 and 2 at 2.80 Å), 2 Sb at 2.82 Å and 4 Ba (2 at 3.53 and 2 at 3.72 Å) [2 more Au at 3.49 Å]", "Sb": "5 Au (1 at 2.63 and 4 at 2.82 Å) and 5 Ba (2 at 3.72, 1 at 3.73 and 2 at 3.84 Å)"}, "lowest_mixture_of_other_formulas": [{"formula": "BaAuSb", "space_group": "P6_3/mmc", "share_of_atoms": 0.6, "formation_energy_eV_per_atom": -1.061, "structure_is_from": "the Materials Project"}, {"formula": "Au", "share_of_atoms": 0.4}], "energy_above_that_mixture_meV_per_atom": 43}, "notes_on_the_results": {"notes": ["The relaxed crystal is itself among the listed phases, one from Alexandria.", "No lower state came from starting with parallel spins.", "Its electrons could fill whole bands, but these overlap the next by at least 0.70 eV."]}, "run_times": {"relaxation_and_ground_state": ["The learned potential PET-MAD, first guess at the structure, which DFT may not use (10 atoms): 13 s on 4 vCPUs (AMD EPYC).", "r²SCAN+rVV10 single point, 5 runs (10 atoms): from 16 s (48 k-points, spin-polarised) to 45 s (384 k-points) on 4 vCPUs (Intel Xeon), summing to 2.5 min.", "r²SCAN+rVV10 relaxation (10 atoms, 144 k-points, 5 steps): 52 s on 4 vCPUs (Intel Xeon Platinum 8259CL).", "r²SCAN+rVV10 single point with band energies, 4 runs (10 atoms, 180 k-points): from 21 s (bands at 40 k-points) to 91 s (bands at 511 k-points) on 4 vCPUs (Intel Xeon 6975P-C), summing to 3.2 min.", "r²SCAN+rVV10 single point with density of states (10 atoms, 105 k-points, 840-point k-mesh for the density of states): 70 s on 4 vCPUs (Intel Xeon Platinum 8488C).", "r²SCAN+rVV10+SOC single point with density of states (10 atoms, 105 k-points, 840-point k-mesh for the density of states): 4 s on one H100 GPU.", "Together these used 32 vCPU-minutes and 4 s of an H100."]}}